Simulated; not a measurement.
{"film": "amorphous InGaZnO₄ (cooled at 270 K/ps)", "defect": "two H in an oxygen vacancy", "method": "Plane-wave PAW DFT in VASP 6.6.1, with the potentials In_d, Ga_d_GW, Zn, O and H, at 450 eV, in a periodic amorphous cell of about 72 metal atoms, made self-consistent at the one k-point (¼, ¼, ¼). Each run begins with a rough one in PBEsol, which in a charged cell gives a BRMIX warning, as it starts from neutral atoms. Every run is a single point at a structure that r²SCAN relaxed in our DFT code, in a cell that a learned potential had quenched. A defect's structure is a minimum from a search about one site. It needn't be the lowest there, nor its charge the stable one. The cell has one defect for about 100 O, and a uniform background cancels any charge. Its O are matched to the perfect film's by the least movement, which also names any vacant site, and a distance from the defect is from the nearest of that site and its H. r²SCAN and LAK are meta-GGAs, and HSE06 is a screened hybrid. A shift is a core electron's binding energy, as XPS sees it, less its element's mean in the perfect cell. An initial-state shift has no hole, and is that of the depth of r²SCAN's 1s level, for the metals too. A shift with the hole comes from the cost in total energy of taking an electron from one atom's O 1s, In 3d, Ga 2p or Zn 2p shell and out of the cell, while the valence electrons relax, without spin, and the atoms and the other core electrons are held. That cost less the 1s level's depth is set against its mean over eight O, or two atoms of that metal, drawn at random from the perfect cell, and the difference is added to the initial-state shift. A defect's cell is aligned with the perfect one on the levels of the half of the atoms that lie furthest from the defect. The atoms described are any hydroxyl's O, the nearest metal to any H on metal and, where electrons are trapped, the nearby metal or pair of metals whose spheres gain most s electrons in r²SCAN. Beside an H, those must also match the metals that hold the electrons in our DFT code. If that leaves no O or no metal, the most changed one is added, which is that within 4 Å whose 1s level the defect moves most, up or down. In, Ga and Zn count as bonded to O within 2.65, 2.35 and 2.5 Å, and to H within 2.45, 2.2 and 2.25, and H to O within 1.3.", "film's_making": "The film is modelled by 8 cubic, periodic and stoichiometric cells of 168 atoms, with no surface and no hydrogen of their own. A learned potential cooled each from a melt, at 270 K/ps from 1,900 to 700 K, at no pressure. r²SCAN relaxed the cells to zero pressure, though a cube keeps a shear stress of about 1 GPa, and aged them: it put a vacancy (neutral, and +2) or a proton at each O, or a hydride beside each metal atom, relaxed, undid that and relaxed again, and kept any form that was over 0.04 eV lower with no O–O or metal–metal bond. A wider search can still find lower ones. A sputtered or ALD film isn't made so, and its structure may differ.", "known_errors": "An initial-state shift can have the wrong sign beside a defect: in our first 450 or so defects, r²SCAN's hole added 0.4 to 1.0 eV at a hydroxyl, and took 0.3 to 1.0 eV from a metal with trapped electrons, 0.2 ± 0.1 from a hydride's metal and 0.1 ± 0.2 from an O beside a vacancy. Beside a charged defect that was alone, with no free carriers, the shifts would be roughly 0.2 eV higher for each positive charge and lower for each negative one, which can be 100% of them, and that isn't added. The few drawn atoms leave the zero of the shifts with a hole unsure by about 0.04 eV, or 8% of a shift of 0.5 eV. In five defects' cells, a cutoff of 600 eV or four k-points moved r²SCAN's shifts by at most 0.01 eV, or 2% of their mean size. Between gases, such shifts were within about 5% of those of PySCF with all electrons, though each metal had only two or three gases. No larger cell was tried, and no second code has repeated a film.", "lab_check": "Against hydroxyls' measured O 1s shifts in eight crystalline hydroxides and oxyhydroxides, r²SCAN's were 14% (0.16 eV) off on average, mostly too small, which passes our bar of 25%. LAK's and HSE06's were 12% off. In amorphous InGaZnO₄, ZnGa₂O₄ and ZnAl₂O₄, seven separations of O 1s from a metal's line, less the same in that metal's own oxide, were 92% (0.23 eV) off in r²SCAN, which misses that bar, though the sources themselves scatter by 0.1 to 0.3 eV. The shifts of metal–metal bonds in GaSe and InSe had the right sign and were 33% too small, but are too few for a test. No shift at a vacancy or a hydride was checked.", "series": "XPS shifts: pairs of H in oxygen vacancies in amorphous InGaZnO₄ (cooled at 270 K/ps)", "cell": {"name": "cell 2, site 133", "atoms_with_no_defect": "In24 Ga24 Zn24 O96", "side_Å": 13.05, "film's_density_g/cm³": 5.75}, "charge": "0", "hydrogen_is": "two H on metals", "metals_about_the_vacant_site_in_the_perfect_film": "InGaZn2", "atoms_within_4_Å_of_the_defect_or_described_below,_by_their_numbers_in_this_cell,_xyz_in_Å": "the vacant site: -0.48 -1.64 0.62; H 167: 0.00 0.00 0.00; H 168: -1.19 -1.95 0.96; Ga 46: -1.76 -2.63 -0.43; In 1: 0.56 0.64 -1.50; Zn 51: -1.33 -0.72 2.31; O 142: 1.30 -2.33 -0.22; O 114: -0.70 1.11 2.05; O 85: -3.20 -1.55 -0.81; O 127: -1.87 -4.44 -0.18; O 77: -3.19 -0.93 2.69; O 140: -1.29 0.18 -2.54; O 138: 1.99 2.13 -0.55; Zn 57: 2.82 -1.10 -0.25; In 11: -1.82 2.35 0.63; O 81: 0.14 -1.07 3.62; O 134: -0.64 2.78 -1.24; Zn 56: 2.13 -3.23 1.19; O 118: -1.06 -3.02 -2.14; In 23: 1.27 0.77 2.79; O 73: 2.83 -0.01 1.46; O 98: 2.43 -0.38 -2.05; Zn 61: 0.02 -3.04 3.90; In 22: -4.35 -0.75 0.86; In 15: 1.02 -2.95 -2.17; O 156: -3.27 0.99 -0.27; Zn 60: -3.70 -2.86 3.22; Ga 42: -3.07 0.29 -2.01; Ga 27: 0.86 3.60 -0.34; O 90: -3.36 -4.57 2.44; O 115: -2.00 -3.23 4.37; O 165: 1.50 -3.82 2.94; O 166: 0.81 1.54 -3.51; Zn 65: 3.63 1.56 0.54", "about_this_form": ["The film doesn't go back once this defect is undone, so its changes include a lasting rearrangement."], "atoms": [{"line": "O 1s of atom 73", "is": "the most changed O within 4 Å", "neighbours_(and_how_many_O_each_metal_has)": "Zn at 1.99 Å (4 O), Zn at 2.03 Å (4 O), Ga at 2.09 Å (5 O), In at 2.19 Å (6 O)", "from_the_defect_Å": 3.19, "in_the_perfect_film": "Zn at 1.94 Å (5 O), Zn at 1.99 Å (4 O), In at 2.11 Å (6 O), In at 2.59 Å (6 O)", "moved_from_there_Å": 0.46, "initial-state_shift_in_r²SCAN_eV": 0.49, "of_which_the_change_from_the_perfect_film_eV": 0.77, "shift_with_the_hole_eV": {"r²SCAN": 0.24, "LAK": 0.23, "HSE06": 0.24}}, {"line": "In 3d of atom 1", "is": "the nearest metal to an H on metal", "neighbours": "O at 2.16, 2.20, 2.21, 2.28 and 2.47 Å; H at 1.73 Å; nearest metal Zn at 2.81 Å", "from_the_defect_Å": 1.73, "in_the_perfect_film": "O at 2.09, 2.15, 2.18, 2.24, 2.26 and 2.59 Å; nearest metal Zn at 2.99 Å", "moved_from_there_Å": 1.24, "initial-state_shift_in_r²SCAN_eV": 0.04, "of_which_the_change_from_the_perfect_film_eV": -0.17, "shift_with_the_hole_eV": {"r²SCAN": -0.14, "LAK": -0.11, "HSE06": -0.2}}, {"line": "Ga 2p of atom 46", "is": "the nearest metal to an H on metal", "neighbours": "O at 1.83, 1.84 and 1.89 Å; H at 1.65 Å; nearest metal Ga at 3.06 Å", "from_the_defect_Å": 1.65, "in_the_perfect_film": "O at 1.79, 1.87, 1.89 and 1.89 Å; nearest metal Zn at 2.79 Å", "moved_from_there_Å": 0.15, "initial-state_shift_in_r²SCAN_eV": 0.25, "of_which_the_change_from_the_perfect_film_eV": -0.08, "shift_with_the_hole_eV": {"r²SCAN": -0.02, "LAK": -0.03, "HSE06": -0.03}}], "other_atoms_within_4_Å": {"columns": "the atom (and its neighbours), its distance from the defect in Å, its initial-state shift in r²SCAN, and the change in that from the perfect film, in eV", "rows": ["Zn 51 (3 O and 1 H, was 4 O) 1.83 0.62 0.29", "O 142 (InZn2) 2.09 -0.47 -0.02", "O 114 (In3Zn) 2.43 0.04 -0.17", "O 85 (InGa2Zn, was InGaZn) 2.71 0.03 -0.19", "O 127 (InGa2, was InGa2Zn) 2.82 -0.26 -0.59", "O 77 (InGaZn2) 2.84 0.31 -0.05", "O 140 (In3Ga, was In2Ga) 2.85 -0.21 -0.18", "O 138 (InGaZn2) 2.97 -0.06 0.06", "Zn 57 (4 O, was 5 O) 3.04 -0.01 0.34", "In 11 (6 O) 3.04 -0.07 -0.09", "O 81 (InGaZn2) 3.10 0.41 0.07", "O 134 (In3GaZn, was In2GaZn) 3.11 0.27 0.08", "Zn 56 (4 O) 3.12 -0.01 -0.23", "O 118 (In2Ga, was In2Ga2) 3.14 0.06 -0.49", "In 23 (6 O) 3.16 0.54 0.68", "O 98 (InZn3, was In2Zn2) 3.21 -0.10 0.36", "Zn 61 (4 O) 3.36 -0.09 0.12", "In 22 (6 O) 3.38 0.21 0.07", "In 15 (5 O, was 6 O) 3.43 -0.02 0.03", "O 156 (In2GaZn) 3.43 0.01 -0.04", "Zn 60 (5 O, was 4 O) 3.50 -0.35 -0.07", "Ga 42 (5 O, was 4 O) 3.69 -0.10 -0.02", "Ga 27 (4 O) 3.72 0.10 0.23", "O 90 (InGaZn2) 3.72 -0.36 -0.39", "O 115 (GaZn3, was GaZn2) 3.73 0.07 0.32", "O 165 (Zn4) 3.75 -0.04 -0.48", "O 166 (In3, was In3Zn) 3.92 -0.12 0.07", "Zn 65 (4 O) 3.99 -0.07 0.04"]}, "initial-state_shifts_in_r²SCAN_of_the_cell's_95_O": {"mean_change_from_the_perfect_film_of_the_17_within_4_Å_eV": -0.05, "greatest_eV": {"here": 0.72, "at_the_same_sites_in_the_perfect_film": 0.89}, "number_over_+0.8_eV": {"here": 0, "at_the_same_sites_in_the_perfect_film": 3}}, "mean_seconds_for_one_hole_on_16_vCPUs,_with_the_last_two_starting_from_r²SCAN's_orbitals": {"the start in PBEsol": 255, "r²SCAN": 382, "LAK": 448, "HSE06": 2468}, "run_times": ["r²SCAN ground state, with core levels and field gradients, in VASP, 2 runs (168 to 169 atoms): 799 to 1,140 s each on 16 vCPUs (AMD EPYC).", "single points with a core hole in r²SCAN, then LAK, then HSE06, in VASP, 3 runs (169 atoms): 2,934 to 4,760 s each on 16 vCPUs (AMD EPYC, Intel Xeon).", "LAK ground state, with core levels and field gradients, in VASP (169 atoms): 538 s on 16 vCPUs (Intel Xeon).", "HSE06 ground state, with core levels and field gradients, in VASP (169 atoms): 3,335 s on 16 vCPUs (AMD EPYC)."]}